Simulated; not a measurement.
{"formula": "MgHg4Te5", "space_group": "I-4m2", "property": "orbital make-up of the electronic states", "method": {"name": "r²SCAN+rVV10, with Löwdin's projections of the states", "program": "our DFT code", "known_error": "In our tests on 61 crystals, our DFT code and VASP agreed within 0.05 eV on a centre and 1 point on a share nine times in ten, but another choice of orbitals often changes a share by 10 to 60% of itself, and typically moves a centre by 0.1 eV, or by 0.3 for an early metal's d and 0.7 for a metal's p."}, "notes": ["Our DFT code projects the states on free atoms' orbitals, made orthogonal by Löwdin's method, and our own script averages over energy, so counts and shares are approximate.", "A shell's centre is the mean energy of the middle 80% of its filled states, over all its element's atoms, and its marks are the means around their 10% and 90% points. Its count includes its share of the bonds, so a formally empty shell has one too.", "Energies are from the valence-band top, and states are counted down to −17 eV. A shell may have gaps between its marks, so its centre is a mean and needn't be a level. Weight in a distant band can pull a mark far out, and the centre too.", "The shares of the highest filled and the lowest empty state are means over any states that are degenerate with them. Those within 0.3 eV can differ, since a flatter band nearby can outweigh that state.", "These states are calculated without spin–orbit coupling, which would split Hg 5d and Te 5p, and could mix or swap the make-up of the band edges.", "The remaining notes are on the crystal's structure and ground state.", "With spin–orbit coupling a gap in r²SCAN+rVV10 is usually too narrow, so it needn't be nearer the real one than the gap without."], "caution": "Some of these results are doubtful; see the notes after them.", "values": {"filled_shells": {"Hg 5d": {"electrons_per_atom": 10.0, "centre_eV": -6.92, "lower_mark_eV": -7.2, "upper_mark_eV": -6.1}, "Te 5s": {"electrons_per_atom": 1.9, "centre_eV": -11.17, "lower_mark_eV": -11.6, "upper_mark_eV": -7.5}, "Te 5p": {"electrons_per_atom": 4.9, "centre_eV": -2.29, "lower_mark_eV": -5.7, "upper_mark_eV": -0.8}}, "shares_within_0.3_eV_of_the_valence_band_top_percent": {"Te 5p": 88, "Hg 5d": 8, "the rest": 3}, "shares_within_0.3_eV_of_the_conduction_band_bottom_percent": {"Te 5p": 29, "Te 5s": 18, "Hg 5d": 2, "the rest": 51}, "shares_of_the_highest_filled_state_percent": {"Te 5p": 89, "Hg 5d": 9, "the rest": 2}, "shares_of_the_lowest_empty_state_percent": {"Te 5s": 25, "Te 5p": 12, "Hg 5d": 1, "the rest": 63}}, "structure": {"cell": {"a": 4.612, "c": 32.401}, "sites": [["Mg", "2a", 0, 0, 0], ["Hg", "4e", 0, 0, 0.1996], ["Hg", "4e", 0, 0, 0.401], ["Te", "2c", 0, 0.5, 0.25], ["Te", "4f", 0, 0.5, 0.0481], ["Te", "4f", 0, 0.5, 0.6493]], "relaxed_in": "r²SCAN+rVV10", "starting_structure": "a calculated one from the Materials Project"}, "ground_state": {"method": "r²SCAN+rVV10", "program": "our DFT code", "energy_above_hull_meV_per_atom": 7, "magnetic_order": "none"}, "notes_on_the_results": {"notes": ["At the conduction-band bottom the band is so light that few k-points lie near it, so the shares within 0.3 eV of it may be off by 10 points.", "The rest of the states lies in shells that aren't named, such as most elements' outer s, or in no orbital, as between the atoms. At the conduction-band bottom it is so large that the named shells are a poor description. Most metals' empty p shells aren't projected on, so their neighbours' counts and shares take in part of that weight.", "The remaining notes are on the crystal's structure and ground state.", "In r²SCAN+rVV10, a gap as narrow as this crystal's is often half the real one, or less."]}, "run_times": {"this_property": ["Our DFT code, r²SCAN+rVV10 single point with density of states (10 atoms, 7×7×7 k-mesh, 12×12×12 k-mesh for the density of states): 60 s on 16 vCPUs (AMD EPYC)."]}}